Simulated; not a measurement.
{"formula": "Cs3Sb2(NO3)3F6", "space_group": "C2/c", "property": "band gap under pressure", "method": {"name": "r²SCAN, from cells of slightly less and more volume with the shape and atoms relaxed, at 0 K", "program": "dft", "known_error": "In our tests of r²SCAN on nine mostly stiff crystals without moments, the gap's dE/d ln V was on average 1.0 eV from the measured one and its dE/dP 7 meV per GPa, though a soft crystal's error per GPa can be many times that."}, "notes": ["The slopes leave out spin–orbit coupling, which can change them.", "The remaining notes are on the crystal's structure and ground state.", "The gap in r²SCAN is typically 20 to 30% too narrow, by our tests."], "structure": {"cell": {"a": 22.103, "b": 7.617, "c": 9.897, "beta": 90.56}, "sites": [["Cs", "4a", 0, 0, 0], ["Cs", "8f", 0.1868, 0.1312, 0.3442], ["Sb", "8f", 0.1145, 0.3529, 0.7201], ["N", "4e", 0, 0.3868, 0.25], ["N", "8f", 0.1872, 0.3676, 0.9941], ["O", "4e", 0, 0.5556, 0.25], ["O", "8f", 0.0439, 0.3082, 0.2016], ["O", "8f", 0.1525, 0.2444, 0.9575], ["O", "8f", 0.1928, 0.4031, 0.1173], ["O", "8f", 0.2149, 0.4545, 0.9079], ["F", "8f", 0.073, 0.1281, 0.7496], ["F", "8f", 0.0892, 0.3351, 0.5296], ["F", "8f", 0.1833, 0.2078, 0.6625]], "relaxed_in": "r²SCAN", "starting_structure": "a measured one from the Crystallography Open Database"}, "values": {"gap_slope_with_pressure_meV_per_GPa": -175, "gap_slope_with_log_volume_eV": 2.66, "least_direct_gap_slope_with_log_volume_eV": 2.77, "hydrostatic_bulk_modulus_GPa": 15.2}, "ground_state": {"method": "r²SCAN", "program": "dft", "energy_above_hull_meV_per_atom": 87, "band_gap_eV": 3.68, "band_gap_with_spin_orbit_eV": 3.67, "magnetic_order": "none"}, "notes_on_the_results": {"notes": ["With 2% less and more volume (steps of 0.02 in ln V), and the shape and atoms relaxed, the pressure changes by +0.32 and −0.28 GPa, which is a bulk modulus of 15.2 GPa. Each 1% of volume changes a by 0.45%, b by 0.22% and c by 0.33%, and the angles too.", "The r²SCAN gap changes by −55 meV when squeezed and by +51 meV when stretched, so dE/d ln V is 2.66 eV and dE/dP is −175.2 meV per GPa.", "The least direct gap changes by −58 meV when squeezed and by +53 meV when stretched, so its dE/d ln V is 2.77 eV and its dE/dP is −182.3 meV per GPa."]}, "run_times": {"this_property": ["r²SCAN relaxation in a fixed cell, 7 runs (46 atoms, 50 k-points): from 48 s (5 steps) to 3.3 min (7 steps) on 16 vCPUs, summing to 11 min.", "r²SCAN single point with band energies, 3 runs (46 atoms, 15 k-points, bands at 19 k-points): 18 to 20 s each on 16 vCPUs (AMD EPYC), summing to 57 s.", "Together these used 3.2 vCPU-hours."]}}